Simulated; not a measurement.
{"formula": "LaB2C2", "space_group": "P4/mbm", "property": "surface energy and work function", "of": {"face": "(1 0 1)", "termination": "half a plane of La, with BC at 0.48 Å beneath it as cut"}, "method": {"name": "r²SCAN on a slab", "program": "dft", "known_error": "In our r²SCAN tests, work functions were 0.2 eV too low on average and up to 0.7 (37 faces of 16 crystals), and five elements' mean surface energies within 21% of measurement; compounds' are untested."}, "notes": ["Those differ slightly, which adds to the error of any difference between the runs, and can by itself fail a check.", "The surface stress is rough: in our test on one face of a metal, it went from 0.8 to 1.9 N/m with the mesh and the thickness.", "The cut leaves half of one plane on each side, and a face that ends in a whole plane can have very different values.", "The slab is bare and stoichiometric. A learned potential (PET-OMat) chose its cut and starting positions, from which r²SCAN relaxed it. A reconstruction may have been missed, and no other thickness was tried."], "structure": {"cell": {"a": 5.39, "c": 4}, "sites": [["La", "2a", 0, 0, 0], ["B", "4h", 0.1379, 0.6379, 0.5], ["C", "4h", 0.339, 0.839, 0.5]], "relaxed_in": "r²SCAN", "starting_structure": "a measured one from the Crystallography Open Database", "slab": {"atoms": 80, "thickness_A": 12.8, "surface_cell": {"a": 5.39, "b": 13.42, "gamma": 90.0}}}, "values": {"surface_energy_J_per_m2": 1.7, "work_function_eV": 2.58, "tensile_surface_stress_averaged_over_directions_N_per_m": 0.8, "outer_atoms_move_out_from_slab_middle_A": {"La": -0.14}}, "ground_state": {"method": "r²SCAN", "program": "dft", "energy_above_hull_meV_per_atom": 0, "magnetic_order": "none"}, "notes_on_the_results": {"notes": ["The cut breaks 22.1 La–B (2.89 Å), 22.1 La–C (2.84 Å), 5.5 B–C (1.62 Å), 5.5 La–La (3.81 Å) and 2.8 B–B (2.10 Å) bonds per nm², for the two new faces together.", "Another cut of this face gives 1.7 J/m², as the mean of its two sides."]}, "run_times": {"this_property": ["The learned potential PET-OMat, first guess at the structure, which DFT may not use (10 atoms): 8 s on 4 vCPUs (Intel Xeon).", "The learned potential PET-OMat, screening and relaxations of candidate slabs, 3 runs (at most 112 atoms): from 2.0 min (1 face) to 7.8 min (12 faces) on 16 vCPUs (AMD EPYC), summing to 12 min.", "r²SCAN relaxation in a fixed cell, 6 runs (cell with vacuum): from 17 s (30 atoms, 49 k-points, 5 steps) to 95 s (80 atoms, 21 k-points, 7 steps) on 16 vCPUs (AMD EPYC), summing to 5.7 min.", "r²SCAN single point, 10 runs: from 8 s (10 atoms, 2,057 k-points) to 1.8 min (80 atoms, 55 k-points, cell with vacuum) on 16 vCPUs (AMD EPYC), summing to 6.8 min.", "r²SCAN single point (30 atoms, 121 k-points, cell with vacuum): 40 s on 16 vCPUs (AMD EPYC).", "Together these used 6.8 vCPU-hours.", "These runs were for 6 cuts of its faces together."]}}